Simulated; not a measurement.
{"material": "amorphous Si₅₁B₂₅Zr₁₇Ca₇ oxynitride with 26% N", "family": "silicate glasses and oxynitrides", "design": {"base": "Si", "second": "Ca", "second_percent": 7, "third": "Zr", "third_percent": 17, "fourth": "B", "fourth_percent": 25, "nitrogen": 26}, "nominal_atomic_percent": {"B": 9.63, "Ca": 2.7, "N": 15.99, "O": 45.51, "Si": 19.64, "Zr": 6.55}, "method": "One cell of this glass, which learned potentials quenched from the melt and DFT then relaxed. One cell's values scatter about the glass's. Springs kept the hot anions from pairing. So fast a quench leaves more disorder than a real glass has, and the composition may really crystallise or unmix. VASP then calculated the cells in r²SCAN+rVV10 at one k-point, without spin. A cell counts as relaxed if no force is over 0.15 eV/Å. A learned potential proposes how the ions follow a strain or a field, and directions in which it slides are pinned. That can leave one cell's modulus a fifth too high. The moduli are Voigt's averages, an upper bound. Neighbours are counted within 1.32 times the cation's usual distance to its three nearest anions, and their means are over the cations. The mean bond length averages each kind of bond's median. The formation energy is from the elements' crystals and molecules, whose runs had their own cutoff and k-meshes, with no correction. The electrons' responses are plain r²SCAN's. The spectrum is of independent electrons on a finer mesh, with the empty bands raised by HSE06's shift. Tauc's line is fitted where α is 30,000 to 200,000 per cm, and no gap is given where it ends well below the cells' lowest transitions. The index is at 633 nm, from ε∞ in a finite field, with that spectrum's dispersion.", "check_against_measurements": {"summary": "Against measurements on dense films and bulk glasses of oxides and oxynitrides, this method's mean error, and its root-mean-square error in a change, were: density 1% low and 5% (45 cases); Young's modulus 18% low and 21% (29 cases); index 1% high and 3% (34 cases); dielectric constant κ 3% low and 37% (76 cases); Tauc gap 13% low and 23% (31 cases, and 1 with no value). Over amorphous materials of all sorts, they were 1% high and 2% for 50 bond lengths, and 1% high and 13% for 53 coordination numbers. No formation energy or thermal conductivity was compared.", "properties": {"density": {"bar": "met", "least_change_taken_as_resolved": "12%"}, "Young's modulus": {"bar": "missed, with an error in a change of 21% (23% among films), against a bar of 11% and 64% for predicting no change", "least_change_taken_as_resolved": "26%"}, "refractive index": {"bar": "missed, with an error in a change of 4.1% among films, against a bar of 3.5% and 19% for predicting no change", "least_change_taken_as_resolved": "7%"}, "dielectric constant κ": {"bar": "missed, with an error in a change of 37% (45% among films), against a bar of 15% and 90% for predicting no change", "least_change_taken_as_resolved": "57%"}, "Tauc gap": {"bar": "missed, with an error in a change of 23%, against a bar of 9% and 39% for predicting no change", "least_change_taken_as_resolved": "26%"}, "mean bond length": {"bar": "missed, with an error in a change of 2.7% among films, against a bar of 2% and 22% for predicting no change", "least_change_taken_as_resolved": "4%"}, "mean coordination number": {"bar": "missed, with an error in a change of 13% (15% among films), against a bar of 10% and 69% for predicting no change", "least_change_taken_as_resolved": "17%"}}}, "caution": "Some of these results are doubtful; see the notes after them.", "atoms_in_the_cell": {"B": 10, "Ca": 3, "N": 16, "O": 46, "Si": 20, "Zr": 6}, "density_g_per_cm3": 2.928, "youngs_modulus_gpa": 93.048, "mean_coordination": 4.051, "mean_bond_length_angstrom": 1.782, "formation_energy_ev_per_atom": -2.472, "static_dielectric_constant": 7.52, "refractive_index": 1.755, "tauc_gap_ev": 4.62, "bulk_modulus_gpa": 62.558, "shear_modulus_gpa": 37.157, "electronic_dielectric_constant": 3.003, "hse06_gap_between_levels_at_gamma_ev": 3.613, "failures": [], "structure_from_the_learned_potential": {"cubic_cell_side_angstrom": 10.933, "positions_angstrom": {"B": [[0.834, 7.424, 0.463], [3.35, 5.069, 2.612], [10.166, 0.929, 3.786], [6.631, 3.369, 1.893], [9.055, 10.609, 8.652], [8.032, 5.91, 0.169], [10.191, 1.81, 7.87], [3.27, 10.444, 0.073], [0.306, 5.917, 7.929], [5.326, 5.263, 6.338]], "Ca": [[5.467, 2.537, 7.29], [1.136, 4.45, 10.459], [5.775, 6.435, 1.791]], "N": [[1.67, 6.462, 7.804], [9.993, 6.614, 7.707], [7.973, 9.72, 3.954], [0.034, 8.35, 1.208], [1.85, 7.721, 10.385], [3.946, 10.216, 6.221], [3.464, 8.495, 8.696], [4.576, 5.484, 7.508], [5.083, 2.785, 9.819], [5.959, 4.025, 2.824], [3.563, 6.438, 2.712], [4.151, 9.291, 0.313], [9.961, 0.364, 7.728], [8.86, 9.146, 8.515], [2.352, 4.134, 6.567], [3.33, 4.137, 3.799]], "O": [[6.402, 9.004, 9.831], [3.035, 2.084, 8.218], [8.321, 7.281, 10.537], [6.699, 5.437, 10.844], [5.998, 0.654, 8.358], [1.209, 10.514, 5.872], [6.132, 0.21, 0.326], [2.637, 1.673, 5.817], [4.956, 1.975, 4.39], [8.096, 7.748, 5.872], [1.664, 6.025, 4.64], [9.904, 0.79, 5.13], [9.302, 2.694, 8.35], [3.66, 0.325, 9.897], [10.8, 10.895, 3.102], [5.709, 8.57, 6.752], [5.643, 0.033, 2.907], [3.565, 7.576, 5.352], [0.602, 8.847, 8.102], [9.88, 2.148, 3.231], [1.194, 2.785, 2.047], [7.161, 7.035, 8.255], [2.184, 10.679, 0.79], [3.204, 4.366, 1.389], [8.173, 6.115, 1.603], [0.507, 2.179, 7.374], [5.309, 4.069, 5.615], [10.37, 4.704, 2.694], [1.942, 8.473, 3.542], [0.139, 4.65, 8.444], [8.434, 0.378, 9.628], [6.948, 4.118, 8.358], [0.59, 6.111, 0.792], [0.797, 3.488, 4.558], [3.069, 0.104, 3.851], [3.046, 4.653, 9.283], [3.824, 1.771, 2.019], [9.798, 7.621, 3.882], [2.46, 2.451, 10.833], [9.017, 4.995, 10.458], [6.255, 6.126, 5.848], [4.533, 6.672, 10.611], [9.986, 9.172, 6.049], [7.227, 2.73, 0.971], [5.416, 8.764, 4.118], [6.474, 8.853, 1.706]], "Si": [[2.674, 0.104, 5.458], [2.902, 5.247, 7.77], [2.016, 2.546, 7.023], [3.606, 2.02, 9.748], [5.833, 9.575, 0.381], [4.38, 0.925, 3.29], [7.751, 8.147, 9.359], [8.879, 8.611, 4.732], [3.558, 7.913, 10.367], [2.043, 4.47, 4.913], [2.704, 2.806, 1.491], [2.711, 7.133, 3.992], [10.067, 8.288, 7.615], [6.524, 9.62, 3.236], [0.048, 3.32, 3.122], [4.591, 8.797, 5.499], [4.926, 3.594, 4.083], [6.822, 7.353, 6.702], [10.574, 10.75, 6.215], [1.844, 7.938, 8.653]], "Zr": [[8.919, 4.731, 8.566], [1.103, 9.669, 2.212], [4.75, 10.014, 8.176], [5.277, 4.916, 9.523], [9.989, 6.599, 2.177], [6.889, 1.582, 10.119]]}}, "structure_relaxed_by_dft": {"cubic_cell_side_angstrom": 10.923, "positions_angstrom": {"B": [[0.752, 7.537, 0.346], [3.245, 5.069, 2.626], [10.127, 0.958, 3.766], [6.573, 3.419, 1.942], [9.036, 10.597, 8.638], [7.995, 5.83, 0.188], [10.164, 1.803, 7.814], [3.302, 10.461, 0.104], [0.314, 5.916, 7.982], [5.274, 5.29, 6.367]], "Ca": [[5.616, 2.557, 7.283], [1.113, 4.47, 10.55], [5.714, 6.461, 1.815]], "N": [[1.675, 6.462, 7.854], [9.994, 6.606, 7.714], [8.009, 9.65, 3.947], [0.192, 8.324, 1.398], [1.847, 7.86, 10.374], [3.931, 10.196, 6.148], [3.498, 8.514, 8.688], [4.539, 5.509, 7.539], [5.105, 2.78, 9.816], [5.891, 4.112, 2.85], [3.426, 6.445, 2.686], [4.166, 9.304, 0.356], [9.92, 0.353, 7.687], [8.857, 9.126, 8.522], [2.309, 4.138, 6.593], [3.278, 4.174, 3.84]], "O": [[6.415, 8.997, 9.842], [3.084, 2.036, 8.173], [8.288, 7.218, 10.547], [6.627, 5.41, 10.921], [6.011, 0.647, 8.377], [1.188, 10.52, 5.797], [6.144, 0.216, 0.379], [2.601, 1.687, 5.767], [4.962, 2.006, 4.386], [8.117, 7.706, 5.898], [1.614, 6.07, 4.688], [9.863, 0.816, 5.113], [9.245, 2.702, 8.208], [3.685, 0.327, 9.892], [10.76, 10.9, 3.099], [5.733, 8.602, 6.724], [5.69, 0.016, 2.967], [3.64, 7.481, 5.376], [0.611, 8.856, 8.059], [9.871, 2.194, 3.196], [1.347, 2.451, 2.226], [7.133, 7.037, 8.26], [2.231, 10.724, 0.842], [3.057, 4.329, 1.421], [8.224, 6.017, 1.626], [0.532, 2.141, 7.41], [5.245, 4.09, 5.647], [10.791, 4.617, 2.293], [2.028, 8.577, 3.709], [0.144, 4.652, 8.512], [8.434, 0.399, 9.619], [6.905, 4.195, 8.322], [0.164, 6.298, 0.254], [0.71, 3.576, 4.555], [3.075, 0.163, 3.784], [3.027, 4.602, 9.314], [3.98, 1.789, 1.957], [9.771, 7.469, 3.879], [2.458, 2.42, 10.81], [8.881, 4.872, 10.415], [6.217, 6.137, 5.863], [4.49, 6.682, 10.621], [9.984, 9.144, 6.016], [7.174, 2.732, 1.055], [5.428, 8.701, 4.091], [6.489, 8.828, 1.703]], "Si": [[2.663, 0.119, 5.397], [2.88, 5.234, 7.81], [2.025, 2.532, 7.02], [3.621, 2.021, 9.719], [5.846, 9.568, 0.387], [4.438, 0.946, 3.272], [7.75, 8.121, 9.372], [8.897, 8.518, 4.716], [3.555, 7.959, 10.371], [1.989, 4.507, 4.953], [2.742, 2.711, 1.481], [2.694, 7.147, 4.041], [10.06, 8.277, 7.598], [6.553, 9.572, 3.239], [0.165, 3.25, 3.056], [4.597, 8.766, 5.477], [4.873, 3.634, 4.111], [6.816, 7.357, 6.705], [10.546, 10.737, 6.178], [1.865, 7.969, 8.631]], "Zr": [[8.907, 4.729, 8.514], [1.208, 9.739, 2.316], [4.727, 10.055, 8.123], [5.249, 4.928, 9.531], [10.059, 6.527, 2.113], [6.907, 1.59, 10.182]]}}, "notes_on_the_results": {"known_limit": "Over the 6 cells of amorphous Si₅₁B₂₅Zr₁₇Ca₇ oxynitride with 26% N, 8 of the 58 B atoms have only two neighbours. The learned potential's fast quench often leaves such atoms, so boron's coordination here, and the properties that depend on it, needn't be a real glass's."}, "run_times": ["melt and quench on the learned potential PET-MAD-S 1.6 (with VASP's single points, to correct its pressure), 6 runs (96 to 102 atoms): 5,821 to 9,539 s each on 4 vCPUs (AMD EPYC).", "r²SCAN+rVV10 relaxation in VASP, 6 runs (96 to 102 atoms): 322 to 1,613 s each on 16 vCPUs (AMD EPYC, Intel Xeon).", "r²SCAN response to a field in VASP, 4 runs (96 to 101 atoms): 1,048 to 1,627 s each on 16 vCPUs (AMD EPYC).", "r²SCAN response to a field in VASP (again, by damped steps, as the Born charges had missed their sum rule), 2 runs (99 to 101 atoms): 2,214 to 2,622 s each on 16 vCPUs (AMD EPYC).", "r²SCAN+rVV10 force constants in VASP, 4 runs (96 to 101 atoms): 455 to 921 s each on 16 vCPUs (AMD EPYC).", "r²SCAN+rVV10 elastic constants in VASP, 6 runs (96 to 102 atoms): 820 to 1,404 s each on 16 vCPUs (AMD EPYC, Intel Xeon).", "HSE06 levels in VASP, 4 runs (96 to 101 atoms): 164 to 204 s each on 16 vCPUs (AMD EPYC).", "r²SCAN optical spectrum in VASP, 4 runs (96 to 101 atoms): 572 to 901 s each on 16 vCPUs (AMD EPYC, Intel Xeon)."]}